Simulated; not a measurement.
{"material": "amorphous In₄₂Sn₄₀W₁₈ oxide", "nominal_atomic_percent": {"In": 14.14, "O": 66.33, "Sn": 13.47, "W": 6.06}, "how_its_cells_were_made": "The learned potential PET-MAD-S 1.6 cooled 6 melts of about 99 atoms (starting temperature 3300 to 4200 K) at 73 to 93 K/ps, with its pressure corrected to DFT's, to 45% of their starting temperature, and then to 300 K in a few ps. VASP, in r²SCAN+rVV10 without spin, then relaxed each glass's atoms and volume at 0 K. Springs kept the hot anions from pairing. So fast a quench leaves more disorder than a real glass has, and the composition may really crystallise or unmix.", "cell": "Number 6 of 6. One cell's values scatter about the glass's.", "atoms_in_the_cell": {"In": 14, "O": 65, "Sn": 13, "W": 6}, "structure": {"method": "A learned potential's quench, last relaxed in r²SCAN+rVV10 by our DFT code.", "cubic_cell_side_angstrom": 10.875, "positions_angstrom": {"In": [[0.0, 0.97, 0.79], [6.3, 6.95, 4.63], [3.76, 5.05, 9.83], [4.63, 2.27, 7.67], [2.86, 8.4, 10.55], [3.6, 7.74, 7.32], [9.29, 4.47, 5.93], [5.79, 10.41, 3.31], [1.2, 2.79, 6.63], [2.39, 10.73, 5.57], [8.44, 4.99, 1.69], [9.93, 8.06, 1.07], [3.36, 4.99, 5.36], [5.84, 10.18, 9.46]], "O": [[0.03, 10.83, 5.56], [3.92, 10.18, 10.12], [5.4, 1.58, 0.22], [6.53, 1.36, 2.66], [10.51, 2.95, 5.07], [0.77, 8.04, 10.71], [9.18, 1.51, 7.55], [10.16, 3.91, 2.39], [7.56, 6.16, 0.11], [3.95, 3.81, 0.7], [9.11, 7.92, 9.97], [7.81, 2.39, 10.05], [3.12, 3.55, 6.81], [7.9, 8.31, 1.64], [3.28, 1.98, 9.34], [10.0, 8.55, 4.31], [1.43, 9.87, 3.67], [3.71, 7.03, 9.27], [5.36, 8.95, 7.58], [8.96, 0.34, 3.96], [2.02, 4.33, 3.8], [2.83, 8.43, 1.75], [4.91, 6.31, 0.8], [6.89, 3.64, 1.45], [3.57, 1.37, 2.4], [9.56, 4.78, 10.36], [7.1, 6.67, 8.36], [6.24, 0.71, 7.99], [4.12, 7.02, 3.86], [4.94, 6.2, 6.25], [4.85, 3.97, 3.78], [3.89, 9.87, 4.05], [5.39, 8.84, 2.03], [1.82, 4.63, 9.42], [5.78, 0.75, 5.1], [1.76, 0.3, 10.83], [8.37, 10.07, 6.72], [0.93, 0.88, 7.64], [0.35, 1.24, 2.95], [5.24, 4.17, 8.68], [1.44, 7.23, 3.76], [8.01, 3.36, 4.22], [10.56, 5.82, 4.98], [10.29, 9.96, 1.82], [10.55, 3.85, 7.54], [2.0, 9.03, 8.54], [6.15, 8.33, 10.33], [7.34, 10.78, 0.14], [2.11, 6.28, 6.55], [1.28, 5.62, 1.28], [3.59, 0.35, 7.2], [10.04, 6.46, 8.27], [7.55, 5.68, 5.76], [6.51, 9.01, 4.79], [8.92, 1.69, 1.53], [2.45, 8.63, 5.66], [10.19, 10.19, 8.92], [1.58, 2.71, 1.19], [9.73, 6.5, 2.34], [10.74, 2.43, 10.16], [10.68, 8.66, 6.94], [2.3, 1.79, 5.02], [8.12, 4.49, 8.17], [6.63, 6.12, 2.69], [5.98, 3.24, 6.28]], "Sn": [[0.05, 8.25, 8.88], [6.32, 5.04, 7.25], [0.7, 4.21, 0.04], [2.05, 2.38, 3.18], [6.2, 2.58, 4.38], [3.38, 1.79, 0.45], [9.51, 2.27, 3.47], [0.46, 5.49, 3.08], [0.69, 7.41, 5.68], [2.42, 0.17, 8.87], [9.34, 3.06, 8.93], [6.35, 10.23, 6.44], [5.25, 4.68, 1.92]], "W": [[6.35, 7.65, 1.06], [9.95, 10.81, 7.21], [8.53, 6.22, 9.32], [10.45, 10.12, 3.7], [2.97, 8.38, 3.5], [7.16, 1.61, 0.67]]}}, "density": {"method": "The volume that VASP's r²SCAN+rVV10 gave after the learned potential's quench.", "known_error": "It was 4% from the measured density (root mean square) in 45 oxide glasses and dense films.", "g_per_cm3": 6.83}, "thermal_conductivity": {"method": "Calculated by the harmonic theory of Allen and Feldman, in r²SCAN+rVV10 without spin, by our plane-wave PAW DFT code. That relaxed the cell's atoms again at its volume, to 0.003 eV/Å, and found its force constants by perturbation theory, at 500 eV and Γ. They were interpolated to 4×4×4 wavevectors, with the long-ranged forces of the Born charges. A mode's diffusivity sums its couplings to the others by the heat flux, and we gave that sum's delta function a Gaussian's standard deviation of 1.1 meV, which is four spacings of the lower half of the modes. The modes have Bose–Einstein statistics, and the structure is frozen at every temperature. Anharmonicity, the long free paths of sound waves, any electrons' heat and a film's interfaces are left out.", "known_error": "It usually reads low, and it failed its check on films. For about 55 bulk oxide glasses at room temperature, it gave a median 0.8 of the measured value, and 0.65 to 1.1 for eight in ten. About a quarter of those were measured as diffusivities, which we multiplied by our own heat capacities. For 19 oxide and nitride films the median was 0.8 too, but that range was 0.5 to 1.6, and it predicted the changes between one laboratory's films no better than assuming none. In–Zn and In–Ga–Zn oxides read 0.45 to 0.75, and no oxide of Hf or Zr could be checked. Other temperatures are nearly unchecked, and the cold values can be much lower still, as Si₃N₄'s was at 100 K.", "at_300_k_w_per_m_k": 0.65, "along_x_y_and_z_at_300_k_w_per_m_k": [0.638, 0.628, 0.683], "by_temperature_w_per_m_k": {"100 K": 0.365, "150 K": 0.476, "200 K": 0.555, "250 K": 0.61, "300 K": 0.65, "400 K": 0.699, "500 K": 0.726, "600 K": 0.743}}, "dielectric_response": {"method": "Perturbation theory in r²SCAN+rVV10 by our DFT code, on a shifted 2×2×2 mesh, with the ions' part from the harmonic modes at Γ. One soft mode can dominate that part in a cell.", "known_error": "These weren't themselves checked against measurements. In 356 oxide cells both constants were a median 2% above those of a method in VASP, whose static constant erred by about 25% against measured oxides. That one was 1.6 to 1.8 times too high for five of nine films with much La or Zr, and only 0.4 to 0.6 of the four highest measured constants, those of Nb₂O₅, SrTa₂O₆, LaLuO₃ and a bismuth borate.", "electronic_dielectric_constant": 4.34, "static_dielectric_constant": 16.6, "mean_born_charges_e": {"In": 3.44, "O": -2.13, "Sn": 4.13, "W": 6.12}}, "run_times": ["r²SCAN+rVV10 relaxation, perturbation theory with a field and Allen–Feldman sums in our DFT code (98 atoms): 651 s on 16 vCPUs (AMD EPYC)."]}